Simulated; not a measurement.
{"material": "amorphous SiO₂/largely crystalline HfO₂ with an oxide layer of 50% Mo and 50% P", "family": "dipole layers between amorphous silica and largely crystalline hafnia", "design": {"dopant": "Mo", "codopant": "P", "share": 50}, "added_cations_1e14_per_cm2": {"Mo": 3.63, "P": 3.63}, "method": "Learned potentials made this structure. NEP89 quenched the two films, and PET-MAD relaxed them, and then, with every mass set to 25 u, melted the middle of the stack at 5000 K, held it at 3200 K for 4.5 ps, cooled it to 1400 K in 9 ps and then to 100 K, and relaxed it. r²SCAN at 500 eV (PAW, Γ point, dipole correction) then relaxed it for up to 12 steps, towards 0.12 eV/Å. Atoms tagged 0 stayed where the potentials put them, and those tagged 2 moved as one body. The undoped stacks' and crystalline oxides' values were calculated beforehand in the DFT code, with the same PAW files. A threshold shift is the vacuum step of a blank, which is the same stack with a layer of HfO₂, less this stack's. In trials with P alone, no chain of bonds joined the silica to the hafnia in 3 of 16 cells. The shift of such a cell is that of two separate faces with the oxide between them, and not of a bonded gate stack.", "check_against_measurements": "This method missed its check: for six elements, differences between mean shifts were 0.32 V off, where 0.25 was allowed and predicting no change gives 0.44. That supports a large change's direction, and not its size. The other quantities are unchecked. No measured shift was compared for Mo. No measured shift was compared for P.", "limits": "There is no silicon channel, gate metal or fixed charge, and the layer was put at the interface by hand. The potentials have no explicit long-range electrostatics. PET-MAD's energies favour large dipoles more than r²SCAN's do, so it probably exaggerates differences between layers. The slab's free faces can set its gap. The melt's height is fixed by an assumed volume for each oxide, which the added thickness mostly repeats.", "note": "This is one small glass. Its step scatters from glass to glass by 0.6 to 1.2 V, depending on the layer, so only the mean of many is a prediction. A state's shares are as the DFT code divides it among the atoms, and another division would give other shares.", "zero_of_the_shifts": "The blank only adds HfO₂ to HfO₂, which should shift nothing, yet its vacuum step lies 0.26 ± 0.05 V from that of the stack with no layer, for an unknown cause. So the zero of these shifts is unsure by about that much, and those from the blank were mostly more negative than the measured ones.", "threshold_shift_of_all_cells_V": {"mean": -0.335, "standard_error": 0.084, "cells": 124, "mean_from_the_stack_with_no_layer": -0.061}, "r2SCAN": {"vacuum_step_hafnia_less_silica_eV": -2.658, "slab_gap_eV": 2.15, "highest_filled_state_shares": {"O": 0.95, "Si": 0.01, "Hf": 0.01, "P": 0.03, "Mo": 0.0}, "lowest_empty_state_shares": {"O": 0.38, "Si": 0.0, "Hf": 0.05, "P": 0.0, "Mo": 0.57}, "threshold_shift_V": 1.114, "largest_force_left_eV_per_angstrom": 0.102, "dopants": {"Mo": {"effective_coordination_number": 3.66, "oxygen_bond_angstrom": 1.762, "share_of_its_oxygens_on_Si": 0.06, "share_of_its_oxygens_on_Hf": 0.5}, "P": {"effective_coordination_number": 3.91, "oxygen_bond_angstrom": 1.533, "share_of_its_oxygens_on_Si": 0.19, "share_of_its_oxygens_on_Hf": 0.5}}, "Si_O_Si_bridges": 45, "oxygens_on_one_Si": 6, "O_O_bonds": 0}, "structure_from_the_learned_potentials": {"cell_angstrom": [10.5, 10.5, 31.0], "elements": "O Si Si Si O O O Si O O O O O O O Si O O Si Si O O Si O O Si O O Si O Si O Si O Si O O O Si O O O O O Si Si O O O Si O O O O Si O O Si O O O O O Si O Si O Si Si Si O O O O O Hf O Hf O O Hf Hf Hf Hf Hf O O O Hf O O O O Hf O Hf O O O O O O O O O O O O O Hf O Hf Hf O Hf Hf O O O O Hf Hf O O O Hf O O Hf O Hf Hf Hf O O O Hf O O O O Hf O O O O O O O O O O O O O P O O Mo O Mo O P P O O O P O Mo O O O Mo", "tags": "111010100110101011000100100011101000011111101111011010101000010100111010111121111111212121222221221212221222122122211111211122211122221122122121111111111111111111111111111111", "positions_angstrom": [[0.494, 6.235, 10.786], [5.903, 9.224, 10.538], [1.915, 5.469, 10.913], [6.634, 8.382, 7.704], [4.561, 4.017, 13.552], [3.826, 2.789, 9.019], [7.93, 6.363, 10.437], [9.465, 2.589, 8.472], [0.504, 2.255, 8.008], [8.461, 7.028, 13.005], [1.546, 8.556, 10.03], [0.215, 10.23, 7.966], [4.342, 8.758, 10.342], [9.564, 5.928, 6.285], [5.907, 0.205, 11.175], [0.152, 10.073, 6.33], [10.265, 2.643, 12.557], [5.871, 5.305, 11.673], [8.408, 1.641, 6.035], [4.251, 2.934, 7.48], [5.741, 6.997, 7.706], [2.649, 8.016, 12.329], [5.97, 5.375, 7.627], [7.142, 5.053, 6.563], [7.956, 3.817, 10.919], [5.689, 0.572, 6.297], [8.088, 7.968, 7.161], [10.138, 7.206, 8.595], [8.89, 2.657, 11.567], [0.67, 4.475, 14.485], [7.021, 5.032, 10.545], [8.391, 1.663, 7.67], [2.709, 2.663, 10.179], [6.766, 9.087, 9.146], [2.854, 0.858, 6.343], [1.548, 0.157, 5.671], [4.211, 0.313, 5.627], [1.716, 1.356, 10.07], [0.164, 7.647, 10.053], [6.982, 2.756, 14.698], [3.598, 2.63, 11.492], [6.769, 8.355, 11.604], [2.286, 5.409, 12.49], [4.683, 4.481, 7.18], [8.169, 7.556, 11.488], [2.764, 6.739, 13.354], [4.359, 6.56, 13.583], [9.449, 2.159, 10.066], [3.076, 2.492, 6.418], [3.816, 2.659, 13.077], [1.814, 4.024, 10.226], [6.43, 4.784, 9.063], [9.466, 8.361, 10.915], [9.149, 4.119, 8.076], [5.371, 5.366, 13.221], [2.651, 0.53, 7.953], [3.044, 6.447, 10.224], [9.586, 7.378, 7.062], [9.504, 0.503, 5.637], [8.792, 3.213, 5.636], [6.974, 1.133, 5.446], [2.284, 2.497, 13.683], [6.045, 9.573, 6.792], [2.95, 8.012, 10.723], [5.433, 1.809, 7.334], [8.686, 4.574, 6.582], [1.888, 6.868, 14.702], [6.372, 0.894, 12.576], [0.71, 2.992, 13.873], [1.196, 0.878, 8.587], [7.756, 1.678, 12.237], [10.424, 8.464, 6.164], [10.29, 0.434, 19.891], [2.746, 9.18, 16.768], [1.336, 2.684, 21.911], [0.444, 5.997, 15.777], [10.19, 1.286, 23.738], [3.227, 4.39, 21.427], [4.771, 7.955, 21.806], [8.488, 5.217, 22.142], [4.72, 1.544, 20.168], [10.232, 3.991, 21.491], [10.28, 9.424, 21.31], [6.539, 9.592, 21.342], [6.69, 5.065, 25.127], [1.334, 5.222, 21.519], [4.941, 9.017, 25.491], [6.21, 8.484, 19.818], [4.941, 7.649, 24.021], [3.215, 5.994, 20.119], [3.185, 3.815, 23.541], [6.69, 6.533, 23.732], [10.193, 3.814, 23.544], [10.189, 5.064, 25.13], [3.188, 1.285, 23.736], [8.568, 1.464, 20.03], [4.937, 3.768, 25.492], [1.442, 9.014, 25.493], [4.806, 0.086, 21.7], [10.189, 6.533, 23.736], [5.116, 2.77, 21.78], [1.442, 3.767, 25.504], [1.439, 0.956, 25.553], [8.44, 0.96, 25.552], [2.725, 8.39, 19.592], [8.436, 6.212, 25.55], [6.697, 3.812, 23.544], [4.941, 0.958, 25.545], [5.073, 5.312, 21.644], [4.94, 2.399, 24.02], [6.697, 9.062, 23.538], [1.466, 1.563, 20.166], [1.439, 7.648, 24.018], [1.438, 6.21, 25.551], [8.44, 7.651, 24.019], [1.279, 6.799, 20.158], [6.62, 0.778, 20.038], [8.584, 7.71, 21.726], [4.967, 9.134, 15.01], [1.507, 7.915, 21.866], [10.19, 10.311, 25.124], [3.16, 9.391, 21.41], [3.159, 0.39, 19.807], [8.451, 10.348, 21.457], [3.191, 6.534, 23.736], [6.692, 10.314, 25.123], [10.192, 9.063, 23.537], [8.428, 2.651, 21.797], [6.675, 4.15, 21.541], [1.486, 0.027, 21.665], [1.439, 2.401, 24.027], [8.442, 2.403, 24.025], [3.189, 10.31, 25.123], [8.445, 3.768, 25.502], [3.138, 2.965, 20.058], [1.68, 6.576, 17.721], [3.189, 5.063, 25.128], [6.693, 1.285, 23.733], [6.37, 0.442, 16.143], [4.941, 6.21, 25.554], [8.443, 9.017, 25.494], [5.17, 6.792, 20.021], [3.189, 9.062, 23.536], [10.495, 8.25, 19.789], [7.177, 6.057, 20.388], [0.093, 4.289, 17.104], [6.862, 10.33, 13.742], [5.433, 4.903, 18.951], [10.249, 2.925, 19.857], [8.969, 1.921, 17.763], [7.454, 8.798, 15.55], [4.612, 7.304, 17.928], [6.674, 5.692, 14.187], [8.964, 6.052, 15.185], [7.268, 3.396, 19.634], [6.292, 9.728, 15.076], [8.537, 9.668, 18.085], [5.014, 1.534, 13.235], [6.121, 2.307, 16.062], [8.658, 4.499, 13.206], [8.538, 8.302, 17.049], [1.307, 1.832, 17.96], [8.227, 5.724, 13.879], [8.522, 6.336, 21.048], [10.205, 7.844, 16.532], [9.737, 5.853, 20.235], [6.901, 3.832, 17.126], [6.229, 3.722, 18.496], [7.856, 6.99, 17.88], [2.955, 7.893, 17.81], [5.369, 2.436, 18.351], [0.136, 2.133, 15.264], [4.496, 2.595, 15.75], [10.473, 2.522, 17.055]]}, "structure_after_r2SCAN": {"cell_angstrom": [10.5, 10.5, 31.0], "elements": "O Si Si Si O O O Si O O O O O O O Si O O Si Si O O Si O O Si O O Si O Si O Si O Si O O O Si O O O O O Si Si O O O Si O O O O Si O O Si O O O O O Si O Si O Si Si Si O O O O O Hf O Hf O O Hf Hf Hf Hf Hf O O O Hf O O O O Hf O Hf O O O O O O O O O O O O O Hf O Hf Hf O Hf Hf O O O O Hf Hf O O O Hf O O Hf O Hf Hf Hf O O O Hf O O O O Hf O O O O O O O O O O O O O P O O Mo O Mo O P P O O O P O Mo O O O Mo", "tags": "111010100110101011000100100011101000011111101111011010101000010100111010111121111111212121222221221212221222122122211111211122211122221122122121111111111111111111111111111111", "positions_angstrom": [[0.535, 6.221, 10.765], [5.944, 9.206, 10.545], [1.945, 5.441, 10.891], [6.634, 8.382, 7.704], [4.665, 3.96, 13.471], [3.826, 2.789, 9.019], [7.892, 6.492, 10.259], [9.465, 2.589, 8.472], [0.504, 2.255, 8.008], [8.527, 6.806, 12.846], [1.599, 8.528, 10.008], [0.215, 10.23, 7.966], [4.39, 8.72, 10.381], [9.564, 5.928, 6.285], [5.956, 0.209, 11.117], [0.152, 10.073, 6.33], [10.339, 2.644, 12.468], [5.999, 5.296, 11.652], [8.408, 1.641, 6.035], [4.251, 2.934, 7.48], [5.741, 6.997, 7.706], [2.679, 7.97, 12.322], [5.97, 5.375, 7.627], [7.142, 5.053, 6.563], [8.225, 4.058, 10.942], [5.689, 0.572, 6.297], [8.088, 7.968, 7.161], [10.138, 7.206, 8.595], [8.946, 2.727, 11.526], [0.746, 4.445, 14.4], [7.116, 5.093, 10.48], [8.391, 1.663, 7.67], [2.718, 2.631, 10.17], [6.766, 9.087, 9.146], [2.854, 0.858, 6.343], [1.548, 0.157, 5.671], [4.211, 0.313, 5.627], [1.715, 1.331, 10.077], [0.206, 7.637, 10.035], [6.956, 2.603, 14.516], [3.651, 2.58, 11.454], [6.841, 8.382, 11.632], [2.322, 5.369, 12.467], [4.683, 4.481, 7.18], [8.211, 7.551, 11.425], [2.839, 6.682, 13.317], [4.427, 6.494, 13.526], [9.419, 2.153, 10.047], [3.076, 2.492, 6.418], [3.882, 2.612, 13.029], [1.818, 3.988, 10.239], [6.43, 4.784, 9.063], [9.537, 8.354, 10.935], [9.149, 4.119, 8.076], [5.463, 5.324, 13.178], [2.651, 0.53, 7.953], [3.088, 6.412, 10.221], [9.586, 7.378, 7.062], [9.504, 0.503, 5.637], [8.792, 3.213, 5.636], [6.974, 1.133, 5.446], [2.352, 2.473, 13.632], [6.045, 9.573, 6.792], [2.989, 7.978, 10.714], [5.433, 1.809, 7.334], [8.686, 4.574, 6.582], [2.028, 6.796, 14.715], [6.43, 0.92, 12.489], [0.784, 2.968, 13.772], [1.196, 0.878, 8.587], [7.725, 1.815, 12.12], [10.424, 8.464, 6.164], [10.543, 0.107, 19.583], [3.127, 8.918, 16.494], [1.511, 2.353, 21.552], [0.528, 5.904, 15.707], [10.403, 0.956, 23.383], [3.427, 4.079, 21.092], [5.0, 7.65, 21.492], [8.693, 4.884, 21.78], [4.907, 1.214, 19.856], [10.4, 3.614, 21.111], [10.507, 9.1, 20.979], [6.718, 9.285, 21.007], [6.903, 4.734, 24.772], [1.511, 4.875, 21.141], [5.155, 8.686, 25.136], [6.325, 8.213, 19.466], [5.155, 7.318, 23.666], [3.426, 5.671, 19.813], [3.399, 3.484, 23.186], [6.903, 6.202, 23.377], [10.407, 3.484, 23.189], [10.403, 4.733, 24.774], [3.401, 0.955, 23.38], [8.761, 1.033, 19.573], [5.15, 3.437, 25.136], [1.656, 8.683, 25.138], [4.982, -0.214, 21.394], [10.402, 6.203, 23.381], [5.321, 2.468, 21.439], [1.655, 3.436, 25.148], [1.652, 0.626, 25.198], [8.653, 0.63, 25.197], [3.015, 8.055, 19.246], [8.65, 5.881, 25.195], [6.91, 3.482, 23.188], [5.154, 0.628, 25.19], [5.266, 5.026, 21.403], [5.154, 2.068, 23.665], [6.911, 8.732, 23.182], [1.69, 1.243, 19.802], [1.653, 7.318, 23.663], [1.652, 5.88, 25.195], [8.654, 7.32, 23.664], [1.474, 6.453, 19.789], [6.794, 0.472, 19.758], [8.824, 7.365, 21.387], [5.329, 8.803, 14.735], [1.731, 7.592, 21.509], [10.403, 9.98, 24.769], [3.356, 9.076, 21.068], [3.364, 0.056, 19.453], [8.655, 9.972, 21.085], [3.405, 6.204, 23.381], [6.906, 9.983, 24.768], [10.405, 8.732, 23.182], [8.671, 2.297, 21.448], [6.853, 3.852, 21.195], [1.72, -0.289, 21.346], [1.652, 2.071, 23.672], [8.655, 2.072, 23.67], [3.402, 9.979, 24.767], [8.658, 3.438, 25.147], [3.351, 2.646, 19.735], [1.807, 6.317, 17.526], [3.402, 4.732, 24.772], [6.907, 0.954, 23.378], [6.335, 0.288, 15.98], [5.155, 5.88, 25.198], [8.657, 8.686, 25.139], [5.35, 6.492, 19.731], [3.402, 8.731, 23.181], [10.714, 7.936, 19.453], [7.369, 5.783, 20.064], [0.184, 4.166, 16.986], [7.043, 10.366, 13.616], [5.614, 4.502, 18.867], [10.466, 2.608, 19.433], [9.075, 1.682, 17.475], [7.799, 8.883, 15.418], [4.817, 6.875, 17.585], [6.738, 5.661, 14.186], [9.065, 6.109, 15.118], [7.555, 3.082, 19.32], [6.518, 9.624, 14.889], [8.642, 9.667, 18.098], [5.038, 1.441, 13.191], [6.088, 2.151, 15.867], [8.684, 4.297, 13.412], [8.755, 8.327, 16.972], [1.517, 1.607, 17.642], [8.285, 5.629, 13.871], [8.734, 6.006, 20.693], [10.408, 7.892, 16.473], [9.919, 5.528, 19.849], [7.008, 3.677, 16.863], [6.468, 3.431, 18.259], [8.071, 6.961, 17.693], [3.206, 7.569, 17.474], [5.63, 2.134, 18.072], [0.221, 2.086, 15.137], [4.462, 2.506, 15.607], [10.609, 2.392, 16.928]]}, "run_times": ["melt and quench of 2 cells with the learned potential PET-MAD, 64 runs (174 atoms): 2,265 to 5,448 s each on 4 vCPUs (AMD EPYC, Intel Xeon).", "r²SCAN relaxation, 127 runs (174 atoms): 117 to 1,138 s each on 16 vCPUs (AMD EPYC, Intel Xeon).", "HSE06 single point, 4 runs (174 atoms): 547 to 857 s each on 16 vCPUs (AMD EPYC)."]}